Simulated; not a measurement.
{"formula": "MgIn2S4", "space_group": "Imma", "property": "the elastic constants, and the bulk, shear and Young's moduli", "method": {"name": "small strains, starting from the crystal as relaxed in MS2", "program": "VASP 6.6.1", "run_in": "MS2", "as_run": ["VASP strained the relaxed crystal, in MS2."], "by_quantity": ["elastic constant C₁₁, elastic constant C₁₂, elastic constant C₁₃, elastic constant C₃₃, elastic constant C₄₄, elastic constant C₆₆: MS2; in the model cell's axes, which needn't be the real crystal's"], "in_general": "The cell is strained slightly along each independent direction, its atoms are relaxed, and the elastic constants are read from the stresses, in the ground state's own method and magnetic order. The moduli are Hill's means for a dense polycrystal at 0 K. They say how a perfect crystal gives at first, and nothing of when it yields or breaks. Our DFT code, VASP or ABINIT gives the forces and stresses, and our own scripts fit the constants to them. Outside our DFT code they also relax the atoms, and they correct VASP's stress for its cutoff.", "caveats": ["The real crystal is a cubic spinel that is mostly inverse, with Mg and In mixed on the octahedral sites. This is an ordered model of the wholly inverse one, in Imma, whose a and b axes lie at 45° to the cube's."]}, "notes": ["VASP strained the relaxed crystal, in MS2."], "structure": {"cell": {"a": 7.644, "b": 7.574, "c": 10.702}, "sites": [["Mg", "4a", 0, 0, 0], ["In", "4c", 0.25, 0.25, 0.25], ["In", "4e", 0, 0.25, 0.6153], ["S", "8h", 0, 0.0123, 0.2414], ["S", "8i", 0.2272, 0.25, 0.0084]], "relaxed_in": "MS2", "starting_structure": "a guess, made by putting its elements into the structure of NiFe2O4 from the Materials Project"}, "values": {"bulk_modulus_in_GPa": 74, "shear_modulus_in_GPa": 28, "Young's_modulus_in_GPa": 75}, "notes_on_the_results": {"notes": ["Elastic constants in GPa (atoms relaxed under strains of about 1%, x along a and y in the plane of a and b): C₁₁ = 126, C₁₂ = 38.0, C₁₃ = 64.5, C₂₂ = 116, C₂₃ = 63.1, C₃₃ = 95.1, C₄₄ = 41.0, C₅₅ = 42.8, C₆₆ = 15.5.", "A polycrystal, by Hill's mean: bulk modulus 74.2 GPa, shear modulus 28.1 GPa, Young's modulus 74.9 GPa, Poisson's ratio 0.33."]}, "run_times": {"this_calculation": ["The learned potential PET-OMat, finite-difference Hessian to precondition DFT's relaxation, 7 runs (14 atoms): 14 to 15 s each on 4 vCPUs (AMD EPYC), summing to 1.7 min.", "VASP, MS2 relaxation in a fixed cell for the elastic constants, 7 runs (14 atoms, 72 k-points): from 5.1 min (2 steps) to 9.5 min (3 steps) on 16 vCPUs, summing to 52 min.", "Together these used 14 vCPU-hours."]}}